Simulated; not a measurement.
{"formula": "NbIrZn", "space_group": "Cmcm", "property": "electric field gradients and quadrupole couplings", "method": {"name": "r²SCAN", "program": "dft", "known_error": "These runs use's own PAW data, which differ from the ground state's."}, "notes": ["The gradients are for atoms at rest. Vzz is the tensor's principal value of largest size. A coupling is the size of eQVzz/h, for the isotope's tabulated quadrupole moment Q (Stone, IAEA, INDC(NDS)-0833, 2021).", "Spin–orbit coupling is left out, which can move the gradients at and beside Ir. In our tests it moved some heavy elements' by next to nothing, and Bi's in Bi₂Se₃ by over half."], "caution": "Some of these results are doubtful; see the notes after them.", "values": {"sites": {"Nb": {"Vzz_1e21_V_per_m2": 4.46, "asymmetry": 0.41, "isotope": "93Nb", "quadrupole_coupling_size_MHz": 34.5, "highest_NQR_line_MHz": 5.67}, "Ir": {"Vzz_1e21_V_per_m2": -10.2, "asymmetry": 0.95, "Vzz_axis": "along a", "isotope": "191Ir", "quadrupole_coupling_size_MHz": 202, "highest_NQR_line_MHz": 115}, "Zn": {"Vzz_1e21_V_per_m2": 8.67, "asymmetry": 0.04, "isotope": "67Zn", "quadrupole_coupling_size_MHz": 25.6, "highest_NQR_line_MHz": 7.67}}}, "structure": {"cell": {"a": 4.245, "b": 8.701, "c": 5.113}, "sites": [["Nb", "4c", 0, 0.2898, 0.25], ["Ir", "4c", 0, 0.6116, 0.25], ["Zn", "4a", 0, 0, 0]], "relaxed_in": "r²SCAN", "starting_structure": "a calculated one from the Alexandria database"}, "ground_state": {"method": "r²SCAN", "program": "dft", "energy_above_hull_meV_per_atom": 0, "magnetic_order": "none"}, "notes_on_the_results": {"notes": ["By Löwdin's projections in the DFT code, Ir's d orbitals hold 8.03 electrons, and dxy + dx²−y² − (dxz + dyz)/2 − dz² is −0.02, with z along the axis of Vzz. These counts move charge from anions to cations, so they compare only between sites with like neighbours, and to about 0.03 electron. A positive imbalance makes Vzz more positive, but uneven p orbitals, which aren't counted, often outweigh it.", "The gradient at Ir is less sure than the known error says.", "At Nb and Zn, a coarser mesh of k-points may change the gradient by up to a quarter, or by 0.04 × 10²¹ V/m² where it is small.", "Where the asymmetry is near 1, Vzz's sign and axis say little."]}, "run_times": {"this_property": ["r²SCAN single point with electric field gradients (6 atoms, 4,320 k-points): 40 s on 4 vCPUs (Intel Xeon).", "r²SCAN single point with electric field gradients on a coarser k-mesh as a check (6 atoms, 2,160 k-points): 35 s on 4 vCPUs (Intel Xeon).", "r²SCAN single point (6 atoms, 960 k-points): 22 s on 4 vCPUs (AMD EPYC).", "Together these used 6.5 vCPU-minutes."]}}